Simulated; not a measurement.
{"series": "ZrO2 with 2n Gd on cation sites and n anion vacancies, in a cell of 32 formula units, as a (111) film at 0% strain", "what_changes": "the number n", "about": "These values are gathered from the members' own records, and the series may have further members that aren't given here. A pair of members is compared in the methods that have both. The methods disagree on it if two put it in opposite orders, each by more than any stated margin, and it's otherwise too close to tell if one is within that margin. Signs are counted likewise. A percentage is null where the mean size is within the margin. Agreement between methods doesn't show that they're right.", "quantities": [{"quantity": "the monoclinic (P2₁/c) phase's energy over that of the polar phase in the film's named orientation, in meV per formula unit", "methods_and_checks": ["DFT, from structures that the learned potential PET-MAD proposed. Each semilocal functional has its own relaxations, and any other method is a single point on those of r²SCAN+rVV10. A film is a bulk cell, strained from its own composition's stress-free polar phase. This phase takes its lowest orientation on that plane in r²SCAN+rVV10, while the polar one that it's set against isn't turned. The other methods mostly keep that orientation, which needn't be their lowest. The nearest checks against measurements follow, for r²SCAN+rVV10. The tetragonal phase's energy over the monoclinic's at 0 K, against the heats of that change in hot HfO2 and ZrO2: 28% too high on 2 values (mark 30%); the change is 98% off. This missed our marks. Whether the dopants with which one lab found a high remanent polarisation (Y, La, Sr, Ba, Nd, Sm and Er) favour polar over monoclinic HfO2, at 6.25%, more than those with a low one (Al, Ga, In, Mg, Co and Ni): 42 of 42 pairs go the right way. This met our marks. The order within either group wasn't tested. Which way HfO2's phases move with more Y, Sr, Ba, Mg or Ce, against experiment: 5 of 6 go the right way. This met our marks. The wrong one is Mg's."], "members": [{"member": "n = 0 (Zr32O64)", "note": "Its own record lists a doubt. The cell that is listed as the monoclinic phase is strongly distorted, and lies 37% of the way to the tetragonal phase.", "r²SCAN": 27.6, "PBEsol": 36.7, "LDA": 58.0, "HSE06": 16.1}, {"member": "n = 1 (Zr30Gd2O63)", "r²SCAN+rVV10": 70.3, "r²SCAN": 70.9, "PBEsol": 63.4, "LDA": 68.6, "HSE06": 76.4}, {"member": "n = 2 (Zr28Gd4O62)", "note": "Its own record lists a doubt. Of two searches for the stress-free polar phase, before any neutral vacancy was added, the less distorted cell was kept, which lay 16% of the way to another phase or variant. The other, at 45%, was 22 meV per formula unit lower in r²SCAN+rVV10.", "r²SCAN": 56.0, "PBEsol": 51.7, "LDA": 56.3, "HSE06": 61.2}]}, {"quantity": "the tetragonal (P4₂/nmc) phase's energy over that of the polar phase in the film's named orientation, in meV per formula unit", "methods_and_checks": ["DFT, from structures that the learned potential PET-MAD proposed. Each semilocal functional has its own relaxations, and any other method is a single point on those of r²SCAN+rVV10. A film is a bulk cell, strained from its own composition's stress-free polar phase. This phase takes its lowest orientation on that plane in r²SCAN+rVV10, while the polar one that it's set against isn't turned. The other methods mostly keep that orientation, which needn't be their lowest. The nearest checks against measurements follow, for r²SCAN+rVV10. The tetragonal phase's energy over the monoclinic's at 0 K, against the heats of that change in hot HfO2 and ZrO2: 28% too high on 2 values (mark 30%); the change is 98% off. This missed our marks. Whether the dopants with which one lab found a high remanent polarisation (Y, La, Sr, Ba, Nd, Sm and Er) favour polar over monoclinic HfO2, at 6.25%, more than those with a low one (Al, Ga, In, Mg, Co and Ni): 42 of 42 pairs go the right way. This met our marks. The order within either group wasn't tested. Which way HfO2's phases move with more Y, Sr, Ba, Mg or Ce, against experiment: 5 of 6 go the right way. This met our marks. The wrong one is Mg's."], "members": [{"member": "n = 0 (Zr32O64)", "r²SCAN+rVV10": 27.8, "r²SCAN": 31.0, "PBEsol": 27.1, "LDA": 12.6, "HSE06": 32.5}, {"member": "n = 1 (Zr30Gd2O63)", "r²SCAN+rVV10": -0.4, "r²SCAN": 6.0, "PBEsol": 0.1, "LDA": -18.7, "HSE06": 7.6}, {"member": "n = 2 (Zr28Gd4O62)", "note": "Its own record lists a doubt. Of two searches for the stress-free polar phase, before any neutral vacancy was added, the less distorted cell was kept, which lay 16% of the way to another phase or variant. The other, at 45%, was 22 meV per formula unit lower in r²SCAN+rVV10. The cell that is listed as tetragonal is so only on average. It has distorted with the cell's own period, and only 62% of the Hf and Zr that could have eight bonds keep them. An undistorted tetragonal phase would lie higher.", "r²SCAN": -41.9, "PBEsol": -46.1, "LDA": -66.0, "HSE06": -41.0}]}, {"quantity": "the best-oriented polar phase's energy over that of the polar phase in the film's named orientation, in meV per formula unit", "methods_and_checks": ["DFT, from structures that the learned potential PET-MAD proposed. Each semilocal functional has its own relaxations, and any other method is a single point on those of r²SCAN+rVV10. A film is a bulk cell, strained from its own composition's stress-free polar phase. This phase takes its lowest orientation on that plane in r²SCAN+rVV10, while the polar one that it's set against isn't turned. The other methods mostly keep that orientation, which needn't be their lowest. The nearest checks against measurements follow, for r²SCAN+rVV10. The tetragonal phase's energy over the monoclinic's at 0 K, against the heats of that change in hot HfO2 and ZrO2: 28% too high on 2 values (mark 30%); the change is 98% off. This missed our marks. Whether the dopants with which one lab found a high remanent polarisation (Y, La, Sr, Ba, Nd, Sm and Er) favour polar over monoclinic HfO2, at 6.25%, more than those with a low one (Al, Ga, In, Mg, Co and Ni): 42 of 42 pairs go the right way. This met our marks. The order within either group wasn't tested. Which way HfO2's phases move with more Y, Sr, Ba, Mg or Ce, against experiment: 5 of 6 go the right way. This met our marks. The wrong one is Mg's."], "members": [{"member": "n = 0 (Zr32O64)", "r²SCAN+rVV10": 0.0, "r²SCAN": 0.0, "PBEsol": 0.0, "LDA": 0.0, "HSE06": 0.0}, {"member": "n = 1 (Zr30Gd2O63)", "r²SCAN+rVV10": -0.3, "r²SCAN": -0.3, "PBEsol": -0.3, "LDA": -0.3, "HSE06": -0.3}, {"member": "n = 2 (Zr28Gd4O62)", "note": "Its own record lists a doubt. Of two searches for the stress-free polar phase, before any neutral vacancy was added, the less distorted cell was kept, which lay 16% of the way to another phase or variant. The other, at 45%, was 22 meV per formula unit lower in r²SCAN+rVV10.", "r²SCAN+rVV10": 0.0, "r²SCAN": 0.0, "PBEsol": 0.0, "LDA": 0.0, "HSE06": 0.0}], "agreement": {"margin": 2.0, "all methods": {"on_each_member's_sign": {"agree": 0, "disagree": 0, "too_close_to_tell": 3}, "on_each_pair's_order": {"agree": 0, "disagree": 0, "too_close_to_tell": 3}}, "r²SCAN against r²SCAN+rVV10": {"on_each_member's_sign": {"agree": 0, "disagree": 0, "too_close_to_tell": 3}, "on_each_pair's_order": {"agree": 0, "disagree": 0, "too_close_to_tell": 3}, "mean_difference": 0.0, "mean_absolute_difference_as_percent_of_the_mean_size": null, "mean_absolute_difference_in_changes_between_members_as_percent_of_their_mean_size": null}, "PBEsol against r²SCAN+rVV10": {"on_each_member's_sign": {"agree": 0, "disagree": 0, "too_close_to_tell": 3}, "on_each_pair's_order": {"agree": 0, "disagree": 0, "too_close_to_tell": 3}, "mean_difference": 0.0, "mean_absolute_difference_as_percent_of_the_mean_size": null, "mean_absolute_difference_in_changes_between_members_as_percent_of_their_mean_size": null}, "LDA against r²SCAN+rVV10": {"on_each_member's_sign": {"agree": 0, "disagree": 0, "too_close_to_tell": 3}, "on_each_pair's_order": {"agree": 0, "disagree": 0, "too_close_to_tell": 3}, "mean_difference": 0.0, "mean_absolute_difference_as_percent_of_the_mean_size": null, "mean_absolute_difference_in_changes_between_members_as_percent_of_their_mean_size": null}, "HSE06 against r²SCAN+rVV10": {"on_each_member's_sign": {"agree": 0, "disagree": 0, "too_close_to_tell": 3}, "on_each_pair's_order": {"agree": 0, "disagree": 0, "too_close_to_tell": 3}, "mean_difference": 0.0, "mean_absolute_difference_as_percent_of_the_mean_size": null, "mean_absolute_difference_in_changes_between_members_as_percent_of_their_mean_size": null}}}, {"quantity": "the polar phase's gap, in eV", "methods_and_checks": ["DFT, from structures that the learned potential PET-MAD proposed. Each semilocal functional has its own relaxations, and any other method is a single point on those of r²SCAN+rVV10. A film is a bulk cell, strained from its own composition's stress-free polar phase. The gap counts a defect's level. The nearest checks against measurements follow. The HSE06 gap, against a film of Hf0.5Zr0.5O2: 6% too high on 1 value (mark 10%). This met our marks."], "members": [{"member": "n = 0 (Zr32O64)", "r²SCAN+rVV10": 4.4, "r²SCAN": 4.4, "PBEsol": 3.87, "LDA": 3.9, "HSE06": 5.52}, {"member": "n = 1 (Zr30Gd2O63)", "r²SCAN+rVV10": 3.96, "r²SCAN": 3.99, "PBEsol": 3.5, "LDA": 3.53, "HSE06": 5.05}, {"member": "n = 2 (Zr28Gd4O62)", "note": "Its own record lists a doubt. Of two searches for the stress-free polar phase, before any neutral vacancy was added, the less distorted cell was kept, which lay 16% of the way to another phase or variant. The other, at 45%, was 22 meV per formula unit lower in r²SCAN+rVV10.", "r²SCAN+rVV10": 3.91, "r²SCAN": 3.97, "PBEsol": 3.49, "LDA": 3.49, "HSE06": 5.01}], "agreement": {"margin": 0.03, "all methods": {"on_each_member's_sign": {"agree": 3, "disagree": 0}, "on_each_pair's_order": {"agree": 2, "disagree": 0, "too_close_to_tell": 1}}, "r²SCAN against r²SCAN+rVV10": {"on_each_member's_sign": {"agree": 3, "disagree": 0}, "on_each_pair's_order": {"agree": 2, "disagree": 0, "too_close_to_tell": 1}, "mean_difference": 0.03, "mean_absolute_difference_as_percent_of_the_mean_size": 0.7, "mean_absolute_difference_in_changes_between_members_as_percent_of_their_mean_size": 12.2}, "PBEsol against r²SCAN+rVV10": {"on_each_member's_sign": {"agree": 3, "disagree": 0}, "on_each_pair's_order": {"agree": 2, "disagree": 0, "too_close_to_tell": 1}, "mean_difference": -0.47, "mean_absolute_difference_as_percent_of_the_mean_size": 11.5, "mean_absolute_difference_in_changes_between_members_as_percent_of_their_mean_size": 22.4}, "LDA against r²SCAN+rVV10": {"on_each_member's_sign": {"agree": 3, "disagree": 0}, "on_each_pair's_order": {"agree": 3, "disagree": 0}, "mean_difference": -0.45, "mean_absolute_difference_as_percent_of_the_mean_size": 11.0, "mean_absolute_difference_in_changes_between_members_as_percent_of_their_mean_size": 16.3}, "HSE06 against r²SCAN+rVV10": {"on_each_member's_sign": {"agree": 3, "disagree": 0}, "on_each_pair's_order": {"agree": 3, "disagree": 0}, "mean_difference": 1.1, "mean_absolute_difference_as_percent_of_the_mean_size": 27.0, "mean_absolute_difference_in_changes_between_members_as_percent_of_their_mean_size": 6.1}}}, {"quantity": "the barrier to uniform reversal by the tetragonal structure, in meV per formula unit", "methods_and_checks": ["DFT, from structures that the learned potential PET-MAD proposed. Each semilocal functional has its own relaxations, and any other method is a single point on those of r²SCAN+rVV10. A film is a bulk cell, strained from its own composition's stress-free polar phase. A barrier is its top over the starting state, so it leaves out the larger climb from any lower structure on the way. Barriers have no measured values. The nearest checks against measurements follow, for r²SCAN+rVV10. The steepest slope of a uniform reversal's energy against its polarisation, on the route where it's least, against the coercive fields along c of (111) HfO2 films with Ce, Y or Zr: 7.7 times as large on 5 values (mark 50%). This missed our marks. Films switch by nuclei and moving walls."], "members": [{"member": "n = 0 (Zr32O64)", "r²SCAN+rVV10": 42.7, "r²SCAN": 41.2, "PBEsol": 42.0, "LDA": 39.8, "HSE06": 41.2}, {"member": "n = 1 (Zr30Gd2O63)", "r²SCAN+rVV10": 28.5, "r²SCAN": 27.7, "PBEsol": 28.3, "LDA": 26.7, "HSE06": 27.6}, {"member": "n = 2 (Zr28Gd4O62)", "note": "No value, as the reversed state relaxed to a structure nearer to the tetragonal phase."}], "agreement": {"margin": 2.0, "all methods": {"on_each_member's_sign": {"agree": 2, "disagree": 0}, "on_each_pair's_order": {"agree": 1, "disagree": 0}}, "r²SCAN against r²SCAN+rVV10": {"on_each_member's_sign": {"agree": 2, "disagree": 0}, "on_each_pair's_order": {"agree": 1, "disagree": 0}, "mean_difference": -1.15, "mean_absolute_difference_as_percent_of_the_mean_size": 3.2, "mean_absolute_difference_in_changes_between_members_as_percent_of_their_mean_size": 4.9}, "PBEsol against r²SCAN+rVV10": {"on_each_member's_sign": {"agree": 2, "disagree": 0}, "on_each_pair's_order": {"agree": 1, "disagree": 0}, "mean_difference": -0.45, "mean_absolute_difference_as_percent_of_the_mean_size": 1.3, "mean_absolute_difference_in_changes_between_members_as_percent_of_their_mean_size": 3.5}, "LDA against r²SCAN+rVV10": {"on_each_member's_sign": {"agree": 2, "disagree": 0}, "on_each_pair's_order": {"agree": 1, "disagree": 0}, "mean_difference": -2.35, "mean_absolute_difference_as_percent_of_the_mean_size": 6.6, "mean_absolute_difference_in_changes_between_members_as_percent_of_their_mean_size": 7.7}, "HSE06 against r²SCAN+rVV10": {"on_each_member's_sign": {"agree": 2, "disagree": 0}, "on_each_pair's_order": {"agree": 1, "disagree": 0}, "mean_difference": -1.2, "mean_absolute_difference_as_percent_of_the_mean_size": 3.4, "mean_absolute_difference_in_changes_between_members_as_percent_of_their_mean_size": 4.2}}}, {"quantity": "the barrier to uniform reversal across the cation planes, in meV per formula unit", "methods_and_checks": ["DFT, from structures that the learned potential PET-MAD proposed. Each semilocal functional has its own relaxations, and any other method is a single point on those of r²SCAN+rVV10. A film is a bulk cell, strained from its own composition's stress-free polar phase. A barrier is its top over the starting state, so it leaves out the larger climb from any lower structure on the way. Barriers have no measured values. The nearest checks against measurements follow, for r²SCAN+rVV10. The steepest slope of a uniform reversal's energy against its polarisation, on the route where it's least, against the coercive fields along c of (111) HfO2 films with Ce, Y or Zr: 7.7 times as large on 5 values (mark 50%). This missed our marks. Films switch by nuclei and moving walls."], "members": [{"member": "n = 0 (Zr32O64)", "r²SCAN+rVV10": 133.0, "r²SCAN": 145.4, "PBEsol": 138.3, "LDA": 137.2, "HSE06": 166.5}, {"member": "n = 1 (Zr30Gd2O63)", "r²SCAN+rVV10": 147.1, "r²SCAN": 158.3, "PBEsol": 149.7, "LDA": 149.6, "HSE06": 179.0}, {"member": "n = 2 (Zr28Gd4O62)", "note": "No value, as the reversed state relaxed to a structure nearer to the tetragonal phase."}], "agreement": {"margin": 2.0, "all methods": {"on_each_member's_sign": {"agree": 2, "disagree": 0}, "on_each_pair's_order": {"agree": 1, "disagree": 0}}, "r²SCAN against r²SCAN+rVV10": {"on_each_member's_sign": {"agree": 2, "disagree": 0}, "on_each_pair's_order": {"agree": 1, "disagree": 0}, "mean_difference": 11.8, "mean_absolute_difference_as_percent_of_the_mean_size": 8.4, "mean_absolute_difference_in_changes_between_members_as_percent_of_their_mean_size": 8.5}, "PBEsol against r²SCAN+rVV10": {"on_each_member's_sign": {"agree": 2, "disagree": 0}, "on_each_pair's_order": {"agree": 1, "disagree": 0}, "mean_difference": 3.95, "mean_absolute_difference_as_percent_of_the_mean_size": 2.8, "mean_absolute_difference_in_changes_between_members_as_percent_of_their_mean_size": 19.1}, "LDA against r²SCAN+rVV10": {"on_each_member's_sign": {"agree": 2, "disagree": 0}, "on_each_pair's_order": {"agree": 1, "disagree": 0}, "mean_difference": 3.35, "mean_absolute_difference_as_percent_of_the_mean_size": 2.4, "mean_absolute_difference_in_changes_between_members_as_percent_of_their_mean_size": 12.1}, "HSE06 against r²SCAN+rVV10": {"on_each_member's_sign": {"agree": 2, "disagree": 0}, "on_each_pair's_order": {"agree": 1, "disagree": 0}, "mean_difference": 32.7, "mean_absolute_difference_as_percent_of_the_mean_size": 23.3, "mean_absolute_difference_in_changes_between_members_as_percent_of_their_mean_size": 11.3}}}, {"quantity": "the barrier on the lowest free path found, in meV per formula unit", "methods_and_checks": ["DFT, from structures that the learned potential PET-MAD proposed. Each semilocal functional has its own relaxations, and any other method is a single point on those of r²SCAN+rVV10. A film is a bulk cell, strained from its own composition's stress-free polar phase. A barrier is its top over the starting state, so it leaves out the larger climb from any lower structure on the way. On a free path the rows of atoms needn't reverse in step, so its barrier depends on the cell's size. The main method is r²SCAN+rVV10. The other methods have only the saddle that is highest in the main one. Barriers have no measured values. The nearest checks against measurements follow, for r²SCAN+rVV10. The steepest slope of a uniform reversal's energy against its polarisation, on the route where it's least, against the coercive fields along c of (111) HfO2 films with Ce, Y or Zr: 7.7 times as large on 5 values (mark 50%). This missed our marks. Films switch by nuclei and moving walls."], "members": [{"member": "n = 0 (Zr32O64)", "r²SCAN+rVV10": 42.4, "r²SCAN": 41.0, "PBEsol": 41.7, "LDA": 39.4, "HSE06": 40.9}, {"member": "n = 1 (Zr30Gd2O63)", "r²SCAN+rVV10": 16.4, "r²SCAN": 16.4, "PBEsol": 16.8, "LDA": 14.4, "HSE06": 15.5}, {"member": "n = 2 (Zr28Gd4O62)", "note": "No value, for a reason that its own record gives."}], "agreement": {"margin": 2.0, "all methods": {"on_each_member's_sign": {"agree": 2, "disagree": 0}, "on_each_pair's_order": {"agree": 1, "disagree": 0}}, "r²SCAN against r²SCAN+rVV10": {"on_each_member's_sign": {"agree": 2, "disagree": 0}, "on_each_pair's_order": {"agree": 1, "disagree": 0}, "mean_difference": -0.7, "mean_absolute_difference_as_percent_of_the_mean_size": 2.4, "mean_absolute_difference_in_changes_between_members_as_percent_of_their_mean_size": 5.4}, "PBEsol against r²SCAN+rVV10": {"on_each_member's_sign": {"agree": 2, "disagree": 0}, "on_each_pair's_order": {"agree": 1, "disagree": 0}, "mean_difference": -0.15, "mean_absolute_difference_as_percent_of_the_mean_size": 1.9, "mean_absolute_difference_in_changes_between_members_as_percent_of_their_mean_size": 4.2}, "LDA against r²SCAN+rVV10": {"on_each_member's_sign": {"agree": 2, "disagree": 0}, "on_each_pair's_order": {"agree": 1, "disagree": 0}, "mean_difference": -2.5, "mean_absolute_difference_as_percent_of_the_mean_size": 8.5, "mean_absolute_difference_in_changes_between_members_as_percent_of_their_mean_size": 3.8}, "HSE06 against r²SCAN+rVV10": {"on_each_member's_sign": {"agree": 2, "disagree": 0}, "on_each_pair's_order": {"agree": 1, "disagree": 0}, "mean_difference": -1.2, "mean_absolute_difference_as_percent_of_the_mean_size": 4.1, "mean_absolute_difference_in_changes_between_members_as_percent_of_their_mean_size": 2.3}}}, {"quantity": "the polarisation that reverses by the tetragonal structure, in μC/cm²", "methods_and_checks": ["DFT, from structures that the learned potential PET-MAD proposed. Each semilocal functional has its own relaxations, and any other method is a single point on those of r²SCAN+rVV10. A film is a bulk cell, strained from its own composition's stress-free polar phase. The nearest checks against measurements follow, for r²SCAN+rVV10. The polarisation by the tetragonal route, against spontaneous ones inferred from Y-doped HfO2 films: 12% off on 3 values (mark 20%). This met our marks. That polarisation, against √3 times the remanent one of (111) HfO2 films with Ce, Y or Zr: 2.1 times as large on 5 values (mark 20%); the changes are 46% off; 2 of 2 go the right way. This missed our marks. A remanent value counts only the part of a film that is polar and switches."], "members": [{"member": "n = 0 (Zr32O64)", "r²SCAN+rVV10": 53.7, "r²SCAN": 51.7, "PBEsol": 54.5, "LDA": 56.4}, {"member": "n = 1 (Zr30Gd2O63)", "r²SCAN+rVV10": 47.6, "r²SCAN": 46.1, "PBEsol": 48.6, "LDA": 49.5}, {"member": "n = 2 (Zr28Gd4O62)", "note": "No value, as the reversed state relaxed to a structure nearer to the tetragonal phase."}], "agreement": {"margin": 0.3, "all methods": {"on_each_member's_sign": {"agree": 2, "disagree": 0}, "on_each_pair's_order": {"agree": 1, "disagree": 0}}, "r²SCAN against r²SCAN+rVV10": {"on_each_member's_sign": {"agree": 2, "disagree": 0}, "on_each_pair's_order": {"agree": 1, "disagree": 0}, "mean_difference": -1.75, "mean_absolute_difference_as_percent_of_the_mean_size": 3.5, "mean_absolute_difference_in_changes_between_members_as_percent_of_their_mean_size": 8.2}, "PBEsol against r²SCAN+rVV10": {"on_each_member's_sign": {"agree": 2, "disagree": 0}, "on_each_pair's_order": {"agree": 1, "disagree": 0}, "mean_difference": 0.9, "mean_absolute_difference_as_percent_of_the_mean_size": 1.8, "mean_absolute_difference_in_changes_between_members_as_percent_of_their_mean_size": 3.3}, "LDA against r²SCAN+rVV10": {"on_each_member's_sign": {"agree": 2, "disagree": 0}, "on_each_pair's_order": {"agree": 1, "disagree": 0}, "mean_difference": 2.3, "mean_absolute_difference_as_percent_of_the_mean_size": 4.5, "mean_absolute_difference_in_changes_between_members_as_percent_of_their_mean_size": 13.1}}}, {"quantity": "the polarisation that reverses across the cation planes, in μC/cm²", "methods_and_checks": ["DFT, from structures that the learned potential PET-MAD proposed. Each semilocal functional has its own relaxations, and any other method is a single point on those of r²SCAN+rVV10. A film is a bulk cell, strained from its own composition's stress-free polar phase. The nearest checks against measurements follow, for r²SCAN+rVV10. The polarisation by the tetragonal route, against spontaneous ones inferred from Y-doped HfO2 films: 12% off on 3 values (mark 20%). This met our marks. That polarisation, against √3 times the remanent one of (111) HfO2 films with Ce, Y or Zr: 2.1 times as large on 5 values (mark 20%); the changes are 46% off; 2 of 2 go the right way. This missed our marks. A remanent value counts only the part of a film that is polar and switches."], "members": [{"member": "n = 0 (Zr32O64)", "r²SCAN+rVV10": 66.4, "r²SCAN": 67.8, "PBEsol": 66.2, "LDA": 66.1}, {"member": "n = 1 (Zr30Gd2O63)", "r²SCAN+rVV10": 67.5, "r²SCAN": 68.5, "PBEsol": 67.2, "LDA": 68.2}, {"member": "n = 2 (Zr28Gd4O62)", "note": "No value, as the reversed state relaxed to a structure nearer to the tetragonal phase."}], "agreement": {"margin": 0.3, "all methods": {"on_each_member's_sign": {"agree": 2, "disagree": 0}, "on_each_pair's_order": {"agree": 1, "disagree": 0}}, "r²SCAN against r²SCAN+rVV10": {"on_each_member's_sign": {"agree": 2, "disagree": 0}, "on_each_pair's_order": {"agree": 1, "disagree": 0}, "mean_difference": 1.2, "mean_absolute_difference_as_percent_of_the_mean_size": 1.8, "mean_absolute_difference_in_changes_between_members_as_percent_of_their_mean_size": 36.4}, "PBEsol against r²SCAN+rVV10": {"on_each_member's_sign": {"agree": 2, "disagree": 0}, "on_each_pair's_order": {"agree": 1, "disagree": 0}, "mean_difference": -0.25, "mean_absolute_difference_as_percent_of_the_mean_size": 0.4, "mean_absolute_difference_in_changes_between_members_as_percent_of_their_mean_size": 9.1}, "LDA against r²SCAN+rVV10": {"on_each_member's_sign": {"agree": 2, "disagree": 0}, "on_each_pair's_order": {"agree": 1, "disagree": 0}, "mean_difference": 0.2, "mean_absolute_difference_as_percent_of_the_mean_size": 0.7, "mean_absolute_difference_in_changes_between_members_as_percent_of_their_mean_size": 90.9}}}]}